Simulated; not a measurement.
{"series": "Interstitial B at the dislocations of 4H-SiC", "what_changes": "the dislocation", "about": "These values are gathered from the members' own records, and the series may have further members that aren't given here. A pair of members is compared in the methods that have both. The methods disagree on it if two put it in opposite orders, each by more than any stated margin, and it's otherwise too close to tell if one is within that margin. Signs are counted likewise. A percentage is null where the mean size is within the margin. Agreement between methods doesn't show that they're right.", "quantities": [{"quantity": "the binding energy at the best place found, with the Fermi level at mid-gap unless a note says otherwise, in eV (positive for attraction)", "methods_and_checks": ["Plane-wave PAW DFT, on periodic arrays of dislocations 1 to 4 nm apart. r²SCAN relaxed the structures, and the other methods are single points. This kind of calculation missed its small check against measurements. In Si, r²SCAN binds neutral O 44% and neutral B 90% more strongly than measured, and neutral Au 53% more weakly, though measurements average over sites. A weaker check of sites, mostly against images of nitride alloys, passed with 9 of 10: in eight cases in GaN, AlN and diamond (four from one experiment) r²SCAN puts the solute on the observed side of the core, as its size alone would, and in GaN it picks the dislocation that gathers more Al, but not the one that gathers more Mg. Binding energies in other hosts, and the charge levels, are unchecked."], "members": [{"member": "basal 30° Shockley partial (C core)", "note": "Its charge is +1 at the core and +1 in the perfect crystal.", "r²SCAN": 5.24, "HSE06": 5.13, "dielectric-dependent r²SCAN hybrid": 5.4}, {"member": "basal 30° Shockley partial (Si core)", "note": "Its charge is +1 at the core and +1 in the perfect crystal.", "r²SCAN": 2.37, "HSE06": 2.33, "dielectric-dependent r²SCAN hybrid": 2.49}, {"member": "basal 90° Shockley partial (C core; double period)", "note": "Its charge is −1 at the core and +1 in the perfect crystal. Its record lists doubts.", "r²SCAN": 5.45, "HSE06": 5.05, "dielectric-dependent r²SCAN hybrid": 5.49}, {"member": "basal 90° Shockley partial (C core; single period)", "note": "Its charge is 0 at the core and +1 in the perfect crystal. Its record lists doubts.", "r²SCAN": 5.35, "HSE06": 4.91, "dielectric-dependent r²SCAN hybrid": 5.46}, {"member": "basal 90° Shockley partial (Si core; double period)", "note": "Its charge is +1 at the core and +1 in the perfect crystal. Its record lists doubts.", "r²SCAN": 3.27, "HSE06": 3.12, "dielectric-dependent r²SCAN hybrid": 3.31}, {"member": "basal 90° Shockley partial (Si core; single period)", "note": "Its charge is +1 at the core and +1 in the perfect crystal.", "r²SCAN": 3.12, "HSE06": 2.95, "dielectric-dependent r²SCAN hybrid": 3.16}, {"member": "Frank partial of vacancy type (C core)", "note": "Its charge is 0 at the core and +1 in the perfect crystal. Its record lists doubts.", "r²SCAN": 5.78, "HSE06": 5.45, "dielectric-dependent r²SCAN hybrid": 5.75}, {"member": "Frank partial of vacancy type (Si core)", "note": "Its charge is +1 at the core and +1 in the perfect crystal. Its record lists doubts.", "r²SCAN": 3.96, "HSE06": 3.89, "dielectric-dependent r²SCAN hybrid": 4.01}, {"member": "threading edge (a-type) dislocation", "note": "Its charge is 0 at the core and +1 in the perfect crystal. In r²SCAN the clean cell would itself take up charge at that Fermi level, so the neutral line isn't the true reference there. Its record lists other doubts.", "r²SCAN": 8.89, "HSE06": 8.82, "dielectric-dependent r²SCAN hybrid": 9.09}], "agreement": {"margin": 0.03, "all methods": {"on_each_member's_sign": {"agree": 9, "disagree": 0}, "on_each_pair's_order": {"agree": 33, "disagree": 2, "too_close_to_tell": 1}}, "HSE06 against r²SCAN": {"on_each_member's_sign": {"agree": 9, "disagree": 0}, "on_each_pair's_order": {"agree": 34, "disagree": 2}, "mean_difference": -0.198, "mean_absolute_difference_as_percent_of_the_mean_size": 4.1, "mean_absolute_difference_in_changes_between_members_as_percent_of_their_mean_size": 8.0}, "dielectric-dependent r²SCAN hybrid against r²SCAN": {"on_each_member's_sign": {"agree": 9, "disagree": 0}, "on_each_pair's_order": {"agree": 35, "disagree": 0, "too_close_to_tell": 1}, "mean_difference": 0.0811, "mean_absolute_difference_as_percent_of_the_mean_size": 1.8, "mean_absolute_difference_in_changes_between_members_as_percent_of_their_mean_size": 3.8}}}]}